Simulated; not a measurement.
{"formula": "C4H9NaO7", "space_group": "P-1", "property": "spin–orbit splittings at the band edges", "method": {"name": "r²SCAN with spin–orbit coupling", "program": "dft", "known_error": "In our tests on 11 semiconductors with no atom heavier than tellurium, r²SCAN's split-off energies were typically 5% under the measured ones (in Carrier and Wei, arXiv:cond-mat/0403409), while its gaps are usually too narrow, and its spin splittings have had only one test against measurement (Sakano et al., arXiv:1205.3005)."}, "notes": ["The bands, and so the gap, were made self-consistent with spin–orbit coupling, with no atom moved.", "The crystal has an inversion, which with time reversal keeps every level twofold, so no band's spins are split.", "Coordinates of k are in the reciprocal axes of the conventional cell.", "The remaining notes are on the crystal's structure and ground state.", "The gap in r²SCAN+rVV10 is typically 20 to 30% too narrow, by our tests."], "structure": {"cell": {"a": 5.858, "b": 6.078, "c": 11.143, "alpha": 103.76, "beta": 91.23, "gamma": 99.19}, "sites": [["Na", "2i", 0.2465, 0.4596, 0.0691], ["H", "2i", 0.0928, 0.2479, 0.4947], ["H", "2i", 0.1761, 0.1637, 0.2309], ["H", "2i", 0.1832, 0.8993, 0.0473], ["H", "2i", 0.1801, 0.7894, 0.906], ["H", "2i", 0.2408, 0.3621, 0.8272], ["H", "2i", 0.3644, 0.1642, 0.8366], ["H", "2i", 0.4231, 0.6904, 0.3574], ["H", "2i", 0.432, 0.1593, 0.199], ["H", "2i", 0.4809, 0.2266, 0.4306], ["C", "2i", 0.0571, 0.6888, 0.3503], ["C", "2i", 0.1897, 0.8077, 0.6485], ["C", "2i", 0.2837, 0.7165, 0.4193], ["C", "2i", 0.3385, 0.7643, 0.5413], ["O", "2i", 0.0271, 0.2029, 0.3693], ["O", "2i", 0.0485, 0.6382, 0.2364], ["O", "2i", 0.131, 0.2847, 0.5908], ["O", "2i", 0.1421, 0.7533, 0.9843], ["O", "2i", 0.2781, 0.1572, 0.1621], ["O", "2i", 0.2881, 0.8525, 0.7548], ["O", "2i", 0.3773, 0.3293, 0.8676]], "relaxed_in": "r²SCAN+rVV10", "starting_structure": "a measured one from the Crystallography Open Database"}, "values": {"r²SCAN_gap_without_the_coupling_eV": 3.37, "r²SCAN_gap_with_the_coupling_eV": 3.37, "valence_top_at": "zone-boundary point k = (0, 0.5, −0.5)", "conduction_bottom_at": "near k = (0.49, 0.01, −0.02)", "valence_spin_splitting_meV": 0, "valence_spin_splitting_coefficient_α_eV_Å": 0, "conduction_spin_splitting_meV": 0, "conduction_spin_splitting_coefficient_α_eV_Å": 0}, "ground_state": {"method": "r²SCAN+rVV10", "program": "dft", "energy_above_hull_meV_per_atom": 103, "magnetic_order": "none"}, "notes_on_the_results": {"notes": ["Without the coupling, neither edge is a threefold level that lies clear of the other bands, so no split-off energy is given."]}, "run_times": {"this_property": ["r²SCAN single point, 2 runs (42 atoms): 7 s (30 k-points) and 15 s (108 k-points) on 16 vCPUs (AMD EPYC).", "r²SCAN single point with band energies, 2 runs (42 atoms, 30 k-points): 12 s (bands at 66 k-points) and 13 s (bands at 108 k-points) on 16 vCPUs (AMD EPYC).", "r²SCAN+SOC single point with band energies (42 atoms, 30 k-points, with a search for the band edges over many further k-points): 26 s on 16 vCPUs (AMD EPYC).", "Together these used 19 vCPU-minutes."]}}